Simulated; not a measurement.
{"step": "cyclo[CH2CH2CH2CHCH]* → cyclo[CH2CH2CHCHCH]* + H*", "face": "MnP-type RhSi(011)", "about": "Part of a network of reactions for the thermal atomic layer deposition of RhSi on itself. The slab was cut from the crystal at rev-vdW-DF2's lattice (a = 5.570, b = 3.107, c = 6.393 Å), and is 7.0 Å thick, with its lowest 50% of atoms held and Si outermost. In rev-vdW-DF2 it had the lowest surface energy of 38 endings of 9 low-index faces that aren't polar, each in its smallest cell, at chemical potentials midway between those of the film's equilibria with its two neighbouring solids. In rev-vdW-DF2's tests of this slab with Cl, CO and an adatom, a finer k-mesh than the energies' moved an energy of adsorption by up to 0.02 eV (1.2%), and more held layers by 0.05 eV (3.8%), where the percentages are of those energies' mean size. The film is taken to be this form of the crystal, though it may grow in another, or be amorphous.", "method": "Plane-wave PAW DFT in our DFT code. rev-vdW-DF2 made the structures and vibrations, from starts that learned potentials proposed, and r²SCAN+rVV10, optB88-vdW and RPBE are single points on those structures. optB88-vdW is close kin to rev-vdW-DF2, so their agreement shows little, and RPBE has no dispersion, so it binds large fragments too weakly. A star marks what is adsorbed. Each fragment is alone in its cell on a clean face, where a film that grows is crowded and rough. Energies are electronic, with no zero-point energy unless they say so. The slab is Rh48Si48, with its lowest 48 atoms held, in a cell of 1.58 nm² by 25 Å, with a dipole correction. Its k-mesh is 2×2 shifted for structures and 2×2 shifted for energies, which are extrapolated from a Gaussian smearing of 0.2 eV. Each energy had a search for lower electronic states. rev-vdW-DF2's also tested for a magnet, and the other methods have spin only where it found one. Wavenumbers are with the slab held still, so by the reduced mass the stretch of a bond to one of its atoms is too low, by up to about half where that atom is much the lighter. Reactants and products are each at their lowest found, and apart, from runs that aren't among those timed here. Free molecules and solids were relaxed in rev-vdW-DF2 too, in cells and meshes of their own, and each method has one cutoff for them and the slab. Atoms count as bonded within 1.22 times the sum of their covalent radii plus 0.1 Å, and hollows of different stacking aren't told apart.", "search": "The learned potential PET-MAD began 18 scans and 40 guesses with the bonds half made, and refined the lowest, which it also tried at 24 other places. Another learned potential climbed from 32 copies of the lowest tops. DFT tried 4 of the lowest paths, and a lower one may exist. Moves between sites and conformers are taken to be faster than the step. One calculator jumped between all these structures, which is the likely cause of any warning on its trajectory's energy.", "known_errors": ["Against 15 barriers of small molecules on Ru, Rh, Ir and NiAl, derived from measurements (three are those of functionals that match molecular beams, one of them RPBE), the mean absolute error was 0.41 eV (46% of the mean size) in rev-vdW-DF2, 0.50 (55%) in r²SCAN+rVV10, 0.35 (39%) in optB88-vdW and 0.16 (18%) in RPBE. On average rev-vdW-DF2 put the 7 from the gas 0.56 eV (77%) too low, the 5 splittings on the surface 0.29 eV (31%) too low and the 3 recombinations 0.28 eV (22%) too high. In rev-vdW-DF2, 29 differences between them of over 0.2 eV (0.87 on average) were 58% off, and 86% had the right sign. So rev-vdW-DF2 missed our pass mark (0.2 eV and 25%, with differences under 50% off and 85% right in sign). RPBE met it. Trends between faces are barely tested. No measured case had a halogen, a precursor or a large ligand, or was on Mo or a silicide.", "A random 162 steps were searched again on PET-MAD alone, about three times as hard and from another seed. In rev-vdW-DF2 its top was over 0.1 eV lower (about 14% of a typical barrier) in 24, and that much higher in 11. Only 10 of the lower ones were converged saddles that lead to the products, and those were at most 0.5 eV lower.", "As a test of the program alone, VASP made r²SCAN+rVV10 single points on the same structures for 1099 steps of smaller fragments without spin. Its barriers differed from our DFT code's by a mean 0.004 eV (0.6% of their mean size), and by at most 0.03."], "outcome": "The top is a saddle that was converged on DFT's forces, with a negative curvature along its mode. DFT relaxations from its two sides gave the structures before and after it. Those could stop at 0.05 eV/Å, so either may be a shelf and no true minimum.", "top_above_the_reactants_eV": {"rev-vdW-DF2": 0.69, "r²SCAN+rVV10": 0.71, "optB88-vdW": 0.79, "RPBE": 0.81, "range": "0.12 eV, 16% of their mean size (0.10 eV without RPBE)"}, "top_above_the_free_molecule_eV": {"rev-vdW-DF2": -0.39, "r²SCAN+rVV10": -0.51, "optB88-vdW": -0.37, "RPBE": 0.7, "range": "1.21 eV, 246% of their mean size (0.14 eV without RPBE)", "signs": "differ, but only by RPBE's"}, "reaction_energy_eV": {"rev-vdW-DF2": -0.02, "r²SCAN+rVV10": -0.13, "optB88-vdW": 0.06, "RPBE": 0.15, "range": "0.28 eV, of values near zero (0.19 eV without RPBE)", "signs": "differ"}, "rates": {"about": "By transition-state theory, at kT/h over the highest in free energy of the top and the two sides, with no tunnelling, diffusion or count of equivalent paths. Where two fragments meet, a constant is per site, and is to be multiplied by both coverages. The adsorbate's atoms vibrate harmonically on a rigid slab, with imaginary modes and those under 50 cm⁻¹ raised to that, which understates the entropy of what is loosely bound.", "°C": [200, 300, 400], "forward": {"rev-vdW-DF2_zero_point_change_to_the_top_eV": -0.18, "rev-vdW-DF2_prefactor_over_the_top_at_300_°C_per_s": "1.7e+13", "log10_rate_constant_per_s": {"rev-vdW-DF2": [7.7, 8.7, 9.5], "r²SCAN+rVV10": [7.4, 8.5, 9.3], "optB88-vdW": [6.7, 7.9, 8.8], "RPBE": [6.4, 7.7, 8.6], "range": [1.3, 1.0, 0.9], "range_without_RPBE": [1.0, 0.8, 0.7]}}, "backward": {"rev-vdW-DF2_zero_point_change_to_the_top_eV": -0.06, "rev-vdW-DF2_prefactor_over_the_top_at_300_°C_per_s": "4.8e+13", "log10_rate_constant_per_s": {"rev-vdW-DF2": [6.7, 8.0, 8.9], "r²SCAN+rVV10": [5.2, 6.7, 7.8], "optB88-vdW": [6.5, 7.8, 8.8], "RPBE": [7.2, 8.4, 9.2], "range": [2.0, 1.7, 1.4], "range_without_RPBE": [1.5, 1.3, 1.1]}}, "from_the_gas": {"about": "Of an ideal gas that is trapped at every collision, and then either leaves or takes this step, on 15 sites a nm².", "collisions_per_site_and_s_at_10_Pa": [9800.0, 8900.0, 8200.0], "log10_chance_per_collision": {"rev-vdW-DF2": [-0.2, -0.6, -1.0], "r²SCAN+rVV10": [0.0, -0.1, -0.3], "optB88-vdW": [-0.2, -0.7, -1.1], "RPBE": [-11.2, -10.0, -9.1], "range": [11.2, 9.9, 8.8], "range_without_RPBE": [0.2, 0.6, 0.8]}}}, "in_rev-vdW-DF2": {"apart": {"cyclo[CH2CH2CH2CHCH]*": "C to 1 Si (×2)", "cyclo[CH2CH2CHCHCH]*": "C to 1 Rh; C to 1 Si (×2)", "H*": "H to 1 Si"}, "along_the_path": {"before": {"eV_against_the_top_on_the_structures_mesh": -0.35, "parting_C11–H13_Å": 1.11, "bonded": "no bond to the slab"}, "top": {"eV_against_the_top_on_the_structures_mesh": 0.0, "parting_C11–H13_Å": 1.45, "bonded": "C to 1 Si; H to 1 Rh"}, "after": {"eV_against_the_top_on_the_structures_mesh": -0.46, "parting_C11–H13_Å": 2.72, "bonded": "C to 1 Si; H to 2 Rh"}}, "at_the_top": {"bonds_to_the_slab_Å": {"C3–Si(s)": [2.03], "H13–Rh(s)": [1.8]}, "own_bonds_Å": {"C1–C3": 1.44, "C3–C5": 1.54, "C5–C8": 1.55, "C1–C11": 1.4, "C8–C11": 1.52}, "bader_charge_e": -0.32, "bader_charges_e": {"C1": -0.03, "C3": -0.47, "C5": 0.04, "C8": 0.04, "C11": -0.06}, "work_function_eV": {"clean": 4.84, "with_it": 4.35}, "d_band_centre_of_the_bonded_atoms_when_clean_eV": -2.06, "largest_move_of_a_slab_atom_Å": 0.23, "wavenumbers_cm-1": "650i 50 94 105 191 220 263 446 499 675 716 770 820 835 874 906 926 946 994 1004 1048 1053 1111 1155 1201 1211 1257 1263 1350 1413 1435 1464 2843 2918 2961 2977 3011 3069 3085", "structure_Å": "C1 0.00 0.00 2.42; H2 0.39 -1.01 2.26; C3 -1.39 0.36 2.24; H4 -2.15 -0.38 2.52; C5 -1.53 1.77 2.85; H6 -1.97 1.69 3.86; H7 -2.18 2.43 2.26; C8 -0.07 2.31 2.93; H9 0.07 3.22 2.32; H10 0.21 2.60 3.96; C11 0.79 1.15 2.44; H12 1.86 1.13 2.62; H13 0.79 1.36 1.00; Si(s) -1.59 0.46 0.22; Rh(s) 0.39 1.68 -0.72"}}, "notes": ["No barrier was sought between the gas and its adsorbed state."], "run_times": ["a search for a fragment's poses with the learned potential PET-MAD (109 atoms): 545 s on 16 vCPUs (AMD EPYC).", "a search for a step's saddles with the learned potential PET-MAD (109 atoms): 1,051 s on 16 vCPUs (AMD EPYC).", "rev-vdW-DF2 search for a saddle and its ends in our DFT code, with the learned potential PET-MAD choosing the steps, 2 runs (109 atoms): 619 to 1,164 s each on 16 vCPUs (AMD EPYC).", "rev-vdW-DF2 relaxation of a slab in our DFT code (96 atoms): 34 s on 16 vCPUs (AMD EPYC).", "rev-vdW-DF2 single point on a slab in our DFT code, with a search for lower electronic states, 3 runs (96 to 109 atoms): 30 to 398 s each on 16 vCPUs (AMD EPYC, Intel Xeon).", "r²SCAN+rVV10 single point on a slab in our DFT code, with a search for lower electronic states, 2 runs (96 to 109 atoms): 138 to 508 s each on 16 vCPUs (AMD EPYC, Intel Xeon).", "optB88-vdW single point on a slab in our DFT code, with a search for lower electronic states, 2 runs (96 to 109 atoms): 26 to 69 s each on 16 vCPUs (AMD EPYC, Intel Xeon).", "RPBE single point on a slab in our DFT code, with a search for lower electronic states, 2 runs (96 to 109 atoms): 19 to 29 s each on 16 vCPUs (AMD EPYC).", "searches for saddles and their ends with a learned potential, and not DFT (109 atoms): 6 s on one shared H100.", "rev-vdW-DF2 force constants of an adsorbate by finite differences in our DFT code, 3 runs (109 atoms): 472 to 731 s each on 16 vCPUs (AMD EPYC)."]}